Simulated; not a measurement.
{"formula": "LaPd2Au", "space_group": "Pmma", "property": "plasma frequency and Fermi velocity", "method": {"name": "r²SCAN", "program": "The DFT code and BoltzTraP2 26.3.1", "known_error": "In our tests on 28 metals, its plasma frequencies missed the measured ones by 13% in the median and were mostly too high, most of all in the magnets Fe and FeSn, at 1.7 and 2.6 times the measured."}, "notes": ["BoltzTraP2 interpolated the bands from 1386 irreducible k-points. The sums over the Fermi surface are at 300 K, without spin–orbit coupling. The plasma frequency is Drude's, unscreened. All electrons are taken to have one mean free path λ, which isn't calculated. Correlations that make electrons heavier are left out."], "structure": {"cell": {"a": 5.408, "b": 4.368, "c": 6.974}, "sites": [["La", "2e", 0.25, 0, 0.2911], ["Pd", "2b", 0, 0.5, 0], ["Pd", "2e", 0.25, 0, 0.866], ["Au", "2f", 0.25, 0.5, 0.624]], "relaxed_in": "r²SCAN", "starting_structure": "a calculated one from the Alexandria database"}, "values": {"plasma_frequency_eV": 3.27, "rms_fermi_velocity_1e5_m_per_s": 5.62, "resistivity_times_mean_free_path_1e-16_ohm_m2": 27.3, "lowest_plasma_frequency_eV": 3.19, "highest_plasma_frequency_eV": 3.38, "resistivity_times_mean_free_path_along_best_axis_1e-16_ohm_m2": 26.5, "resistivity_times_mean_free_path_along_worst_axis_1e-16_ohm_m2": 27.9}, "ground_state": {"method": "r²SCAN", "program": "dft", "energy_above_hull_meV_per_atom": 22, "magnetic_order": "none"}, "notes_on_the_results": {"notes": ["The plasma frequency is 3.38 eV along b, 3.22 along c and 3.19 along a, with a root mean square of 3.27. On their own k-mesh, these sums have 0.27 states per eV and atom at the Fermi level.", "The resistivity times λ is 26.5 × 10⁻¹⁶ Ω m² along c, 27.5 along b and 27.9 along a, with a harmonic mean of 27.3."]}, "run_times": {"this_property": ["r²SCAN single point with band energies (8 atoms, 280 k-points, bands at 96 k-points): 26 s on 4 vCPUs (AMD EPYC).", "r²SCAN single point with band energies, 7 runs (8 atoms, 280 k-points): from 11 s (bands at 216 k-points) to 21 s (bands at 320 k-points) on 16 vCPUs (AMD EPYC), summing to 1.9 min.", "BoltzTraP2, band interpolation and Boltzmann transport, 4 runs (8 atoms, 6 bands): from 5 s (96 irreducible k-points) to 21 s (1,386 irreducible k-points) on 4 vCPUs (AMD EPYC), summing to 40 s.", "Together these used 35 vCPU-minutes."]}}